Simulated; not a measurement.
{"case": "N in place of Si at the interface of NiSi(100) on Si(111)", "method": "The results below are calculated by density functional theory, and not measured. Each follows the name of its functional. The learned potential PET-MAD relaxed 259 starting structures. From its lowest, undistorted sites and displacements of the best, r²SCAN in our DFT code (PAW, 500 eV, Gaussian smearing of 0.1 eV) relaxed 36 to 0.02 eV/Å on a shifted 3×2 k-mesh, and gave the listed sites' values on 6×4. The slab has a dipole correction. Its two ends are held, at the distance that PET-MAD's relaxation or else the clean cell gave, unless r²SCAN's stress across it was over 0.3 GPa and so reset that. HSE06, also in our DFT code, ran on the whole cell at r²SCAN's structures. Its value is its difference from r²SCAN on 2×1, added to r²SCAN's. Taking that on 2×1 with another shift instead moves the energies and shifts that are given by up to 0.05 eV. For 4 of HSE06's sites our DFT code warned that a state with a gap or unpaired electrons might lie lower, which wasn't pursued. Band edges are the bulk crystal's in the same functional, placed in the cell by the potential at its atoms. A site has spin only where a moment is given. Nothing has spin–orbit coupling.", "check_against_measurements": "This method failed its check against measurements: r²SCAN missed 14 segregation and partition energies at silicides and germanides by 0.46 eV (root mean square), against 0.28 eV for guessing zero, though nearly all of those rest on one study each and about half weren't at equilibrium. Its shifts at the lowest site missed 22 measured changes in the effective barrier, mostly at unknown densities of dopant, by 0.26 eV, against 0.29 eV for guessing no change, and had the right sign for only 11 of the 15 that were 0.1 eV or more. No measurement tested the segregation energy from the semiconductor's interior, which site is lowest, the barriers themselves, or any value in HSE06 or at the lower density.", "numerical_checks": "In 24 cases at contacts, r²SCAN single points in VASP came within 0.08 eV of our DFT code's for one segregation energy each and any shift, and a finer k-mesh moved those by up to 0.04 eV. A longer search found no lower site for that energy but for a form of Se in Si that only a dense sheet can take. A slab thinner by a fifth moved four dopants' energies at one contact by up to 0.07 eV from the semiconductor's interior and 0.13 eV from the metal's.", "limits": "This is one ordered interface at 0 K, with one dopant atom in each cell. It has no steps, dislocations, vacancies, clusters or second phases, which can dominate a real sample, and nothing tests whether so much of the dopant would dissolve.", "interface": "Calculated figures here are r²SCAN's, unless another method is named. NiSi (MnP type, space group Pnma, with a = 5.11, b = 3.35 and c = 5.57 Å before straining) is laid with its (100) face on Si(111), and its [0 0 1] direction along the semiconductor's [1 −1 0]. The semiconductor has r²SCAN's own lattice, and the contact is strained to fit it, by +3.7% along that direction and −0.4% across it. That leaves it under a mean tension of 3.4 GPa, which a relaxed film lacks. That stress lowers a dopant's energy inside the contact by about 0.11 eV for each 5 Å³ that it adds, and does the opposite for one that shrinks the crystal. This orientation was picked because it fits a small cell, and needn't be the one in which a real film grows. The Si ends in a plane of 4 Si (a whole one has 6). The next plane has 6 Ni, and the one over it 4 Si. The bonds from the semiconductor to the contact, up to 1.2 times the sum of the covalent radii, are 22 Si–Ni of 2.15 to 2.81 Å and 8 Si–Si of 2.48 to 2.66 Å. The slab has 29 Å of the semiconductor under 15 Å of the contact. The contact's far face is held on the strained crystal's sites, and is bare. Hydrogen closes every bond of the semiconductor's far face. The learned potential PET-MAD searched over where each crystal ends and how the two lie, with single atoms of Ni and Si added or removed, and r²SCAN relaxed 10 of its lowest structures. The lowest of those was taken. Short anneals with that potential then found no lower arrangement of the same atoms. The search may have missed a lower structure, and kept only abrupt ones, so any mixing or further reaction of the two crystals is left out. The structure wasn't compared with a measured one.", "definitions": "The segregation energy is that of the cell with N on the lowest site found at the interface, less that with it on the lowest found in one side's interior, both in place of Si. It is negative where the dopant prefers the interface, which reaches from about 3.6 Å under the boundary to 3.5 Å over it. The boundary is the height at which Si, below, meets NiSi. The energies in sites count from that lowest site at the interface. Every cell is neutral and has one dopant, so in an interior too the dopants form a sheet. Its carriers can pass to the other side, 1 to 2 nm away, so that reference isn't a bulk crystal's at a set Fermi level. The shift is the doped cell's barrier for electrons less the clean cell's, from the electrostatic potential at the deep atoms of each side, so that it includes any band bending in the first 1 to 2 nm. The barrier for holes changes by as much the other way. A barrier lies between the Fermi level and a band edge of bulk Si, and is negative where the Fermi level is in that band. N was also tried in place of Ni or as an interstitial, with DFT only where the potential put that near the lowest. Sites that replace different atoms are compared at the chemical potentials that the crystals Si and NiSi set.", "warnings": ["HSE06 had a coarse k-mesh here, on which other contacts' shifts were up to about 0.1 eV off.", "In r²SCAN the fit leaves NiSi under a mean tension of 3.4 GPa, which can move a misfitting dopant's energy there by tenths of an eV from a relaxed film's.", "There is no value at a lower density, so how far the results are from a lone dopant's is untested.", "Some of these results are doubtful; see the notes after them."], "dopant_density_in_1e14_per_cm2": 1.3, "segregation_energy_eV": {"from the interior of Si": {"r2SCAN": -1.95, "HSE06": null}, "from the interior of NiSi": {"r2SCAN": -3.33, "HSE06": -3.65}}, "electron_barrier_shift_eV": {"r2SCAN": 0.01, "HSE06": -0.04}, "lowest_site_at_the_interface": {"relaxed_in": "r2SCAN", "place": "the second atomic layer of Si", "sort": "in place of Si", "height_over_the_boundary_A": -1.4, "neighbours": "3 Si at 1.78 to 1.80 Å", "replaces_atom": 105, "moved_off_that_site_A": 1.0}, "partition_energy_eV": {"inside NiSi less inside Si": {"r2SCAN": 1.38, "HSE06": null}}, "barriers_eV": {"r2SCAN": {"clean": {"for electrons": 0.28, "for holes": 0.49}, "doped": {"for electrons": 0.29, "for holes": 0.48}}, "HSE06": {"clean": {"for electrons": 0.46, "for holes": 0.69}, "doped": {"for electrons": 0.42, "for holes": 0.73}}}, "over_all_sorts_of_site_in_r2SCAN": {"lowest_sort": {"at the interface": "as an interstitial", "inside Si": "as an interstitial", "inside NiSi": "in place of Ni"}, "segregation_energy_eV": {"from the interior of Si": -1.85, "from the interior of NiSi": -1.57}, "electron_barrier_shift_eV": -0.07}, "sites": [{"relaxed_in": "r2SCAN", "place": "the interior of Si", "sort": "in place of Si", "height_over_the_boundary_A": -15.9, "neighbours": "4 Si at 1.98 to 2.07 Å", "replaces_atom": 51, "counts_as_the_interface": false, "energy_eV": {"r2SCAN": 2.22}}, {"relaxed_in": "r2SCAN", "place": "the interior of Si", "sort": "in place of Si", "height_over_the_boundary_A": -15.7, "neighbours": "3 Si at 1.83 to 1.84 Å", "replaces_atom": 51, "moved_off_that_site_A": 0.6, "moment_muB": {"r2SCAN": 1.0}, "counts_as_the_interface": false, "energy_eV": {"r2SCAN": 1.95, "HSE06": null}}, {"relaxed_in": "r2SCAN", "place": "the interior of Si", "sort": "in place of Si", "height_over_the_boundary_A": -15.7, "neighbours": "3 Si at 1.84 to 1.85 Å", "replaces_atom": 51, "moved_off_that_site_A": 0.6, "moment_muB": {"r2SCAN": 1.0}, "counts_as_the_interface": false, "energy_eV": {"r2SCAN": 2.04}}, {"relaxed_in": "r2SCAN", "place": "the interior of Si", "sort": "as an interstitial", "height_over_the_boundary_A": -15.3, "neighbours": "3 Si at 1.73 to 1.77 Å", "largest_move_of_another_atom_A": 0.7, "moment_muB": {"r2SCAN": 1.0}, "counts_as_the_interface": false, "energy_eV": {"r2SCAN": 1.68}}, {"relaxed_in": "r2SCAN", "place": "the sixth atomic layer of Si", "sort": "in place of Si", "height_over_the_boundary_A": -7.5, "neighbours": "3 Si at 1.83 to 1.84 Å", "replaces_atom": 56, "moved_off_that_site_A": 0.6, "moment_muB": {"r2SCAN": 0.9}, "counts_as_the_interface": false, "energy_eV": {"r2SCAN": 1.86}}, {"relaxed_in": "r2SCAN", "place": "the third atomic layer of Si", "sort": "in place of Si", "height_over_the_boundary_A": -4.0, "neighbours": "3 Si at 1.84 to 1.86 Å", "replaces_atom": 107, "moved_off_that_site_A": 0.7, "counts_as_the_interface": true, "energy_eV": {"r2SCAN": 1.16, "HSE06": 1.24}, "electron_barrier_shift_eV": {"r2SCAN": 0.07, "HSE06": 0.06}}, {"relaxed_in": "r2SCAN", "place": "the interface", "sort": "as an interstitial", "height_over_the_boundary_A": -2.8, "neighbours": "3 Si at 1.71 to 1.77 Å", "largest_move_of_another_atom_A": 0.8, "counts_as_the_interface": true, "energy_eV": {"r2SCAN": -0.17, "HSE06": -0.28}, "electron_barrier_shift_eV": {"r2SCAN": -0.07, "HSE06": -0.12}}, {"relaxed_in": "r2SCAN", "place": "the interface", "sort": "as an interstitial", "height_over_the_boundary_A": -1.9, "neighbours": "3 Si at 1.73 to 1.77 Å", "counts_as_the_interface": true, "energy_eV": {"r2SCAN": -0.06}, "electron_barrier_shift_eV": {"r2SCAN": 0.08}}, {"relaxed_in": "r2SCAN", "place": "the second atomic layer of Si", "sort": "in place of Si", "height_over_the_boundary_A": -1.5, "neighbours": "3 Si at 1.79 to 1.87 Å and 1 Ni at 2.07 Å", "replaces_atom": 112, "moved_off_that_site_A": 1.2, "counts_as_the_interface": true, "energy_eV": {"r2SCAN": 0.6}, "electron_barrier_shift_eV": {"r2SCAN": 0.04}}, {"relaxed_in": "r2SCAN", "place": "the second atomic layer of Si", "sort": "in place of Si", "height_over_the_boundary_A": -1.4, "neighbours": "3 Si at 1.78 to 1.80 Å", "replaces_atom": 105, "moved_off_that_site_A": 1.0, "counts_as_the_interface": true, "energy_eV": {"r2SCAN": 0.0, "HSE06": 0.0}, "electron_barrier_shift_eV": {"r2SCAN": 0.01, "HSE06": -0.04}}, {"relaxed_in": "r2SCAN", "place": "the first atomic layer of Si", "sort": "in place of Si", "height_over_the_boundary_A": -0.4, "neighbours": "3 Si at 1.74 to 1.81 Å", "replaces_atom": 109, "moved_off_that_site_A": 0.9, "largest_move_of_another_atom_A": 1.2, "counts_as_the_interface": true, "energy_eV": {"r2SCAN": 0.29}, "electron_barrier_shift_eV": {"r2SCAN": 0.14}}, {"relaxed_in": "r2SCAN", "place": "the first atomic layer of Si", "sort": "in place of Si", "height_over_the_boundary_A": 0.2, "neighbours": "3 Si at 1.76 to 1.79 Å", "replaces_atom": 109, "moved_off_that_site_A": 1.2, "counts_as_the_interface": true, "energy_eV": {"r2SCAN": 0.5}, "electron_barrier_shift_eV": {"r2SCAN": 0.09}}, {"relaxed_in": "r2SCAN", "place": "the interior of NiSi", "sort": "in place of Ni", "height_over_the_boundary_A": 7.1, "neighbours": "3 Si at 1.82 to 1.84 Å and 1 Ni at 1.94 Å", "replaces_atom": 181, "moved_off_that_site_A": 1.1, "counts_as_the_interface": false, "energy_eV": {"r2SCAN": 1.4}}, {"relaxed_in": "r2SCAN", "place": "the interior of NiSi", "sort": "in place of Ni", "height_over_the_boundary_A": 9.0, "neighbours": "3 Si at 1.82 to 1.84 Å and 1 Ni at 1.92 Å", "replaces_atom": 163, "moved_off_that_site_A": 1.0, "counts_as_the_interface": false, "energy_eV": {"r2SCAN": 1.47}}, {"relaxed_in": "r2SCAN", "place": "the interior of NiSi", "sort": "in place of Si", "height_over_the_boundary_A": 10.1, "neighbours": "2 Si at 1.83 to 1.87 Å and 2 Ni at 1.90 to 2.05 Å", "replaces_atom": 168, "moved_off_that_site_A": 0.8, "counts_as_the_interface": false, "energy_eV": {"r2SCAN": 3.33, "HSE06": 3.65}}], "change_in_an_electrons_potential_energy": {"about": "In r²SCAN, with the dopant on that lowest site: the median over the other atoms in slices of 4 Å, against the deep atoms of Si.", "height_over_the_boundary_A": [-29, -26, -23, -19, -14, -10, -6, -2, 2, 6, 10, 14], "eV": [0.0, 0.0, 0.0, 0.0, 0.0, 0.0, 0.01, 0.01, 0.02, -0.01, -0.01, -0.01]}, "why_null": ["For HSE06's segregation energy from Si, HSE06's partition energy and an energy in sites: a run gave no sound result."], "structures": {"about": "Cartesian positions in Å, both relaxed in r²SCAN. The doped one has the lowest site at the interface, and began from PET-MAD's relaxed structure. Atoms count from 1.", "cell": [[0.0, 6.6678, 0.0], [-11.5489, 0.0, 0.0], [0.0, 0.0, 59.4635]], "boundary_z": 37.25, "held_atoms": [1, 2, 8, 9, 15, 16, 22, 23, 29, 30, 36, 37, 43, 44, 45, 46, 47, 48, 172, 176, 177, 178, 188, 192, 193, 194, 204, 208, 209, 210, 220, 224, 225, 226], "clean": ["Si -1.926 3.336 7.995", "Si -0.001 4.447 8.755", "Si 0.000 4.446 11.110", "Si -9.624 5.557 11.896", "Si -9.624 5.556 14.252", "Si -7.699 -0.001 15.038", "Si -7.698 -0.002 17.395", "Si -3.851 0.001 7.995", "Si -1.926 1.113 8.755", "Si -1.925 1.112 11.109", "Si 0.000 2.223 11.896", "Si 0.001 2.222 14.252", "Si -9.623 3.333 15.038", "Si -9.623 3.333 17.395", "Si -9.625 3.336 7.995", "Si -7.700 4.447 8.755", "Si -7.699 4.446 11.110", "Si -5.774 5.557 11.896", "Si -5.774 5.556 14.252", "Si -3.849 -0.001 15.038", "Si -3.848 -0.001 17.395", "Si -0.001 0.001 7.995", "Si -9.625 1.113 8.754", "Si -9.624 1.112 11.109", "Si -7.699 2.223 11.896", "Si -7.699 2.222 14.253", "Si -5.774 3.333 15.038", "Si -5.773 3.333 17.395", "Si -5.776 3.336 7.995", "Si -3.851 4.446 8.755", "Si -3.850 4.446 11.110", "Si -1.925 5.557 11.896", "Si -1.924 5.556 14.253", "Si 0.001 -0.001 15.039", "Si 0.001 -0.001 17.396", "Si -7.700 0.001 7.995", "Si -5.776 1.113 8.754", "Si -5.775 1.112 11.109", "Si -3.850 2.223 11.896", "Si -3.849 2.222 14.252", "Si -1.924 3.333 15.038", "Si -1.923 3.332 17.395", "H -1.925 3.336 6.500", "H -3.851 0.001 6.500", "H -9.625 3.336 6.500", "H -0.001 0.001 6.500", "H -5.775 3.336 6.500", "H -7.700 0.001 6.500", "Si -5.773 1.109 18.181", "Si -5.772 1.109 20.538", "Si -3.848 2.220 21.323", "Si -3.848 2.220 23.680", "Si -1.922 3.327 24.465", "Si -1.921 3.324 26.821", "Si 0.000 4.438 27.602", "Si -0.004 4.434 29.955", "Si -9.640 5.555 30.729", "Si -7.698 4.443 18.182", "Si -7.697 4.443 20.540", "Si -5.771 5.554 21.324", "Si -5.770 5.553 23.682", "Si -3.845 -0.002 24.468", "Si -3.843 -0.001 26.825", "Si -1.919 1.106 27.626", "Si -1.918 1.105 29.992", "Si -11.525 2.216 30.754", "Si -1.923 1.110 18.182", "Si -1.922 1.109 20.540", "Si 0.003 2.220 21.324", "Si 0.005 2.219 23.682", "Si -9.619 3.332 24.468", "Si -9.617 3.333 26.825", "Si -7.693 4.440 27.626", "Si -7.692 4.438 29.992", "Si -5.751 5.550 30.754", "Si -3.848 4.444 18.181", "Si -3.847 4.443 20.538", "Si -1.922 5.553 21.325", "Si -1.921 5.552 23.683", "Si 0.003 -0.003 24.470", "Si 0.004 -0.003 26.828", "Si -9.615 1.109 27.602", "Si -9.611 1.109 29.956", "Si -7.690 2.209 30.774", "Si -9.622 1.110 18.181", "Si -9.621 1.109 20.538", "Si -7.697 2.220 21.325", "Si -7.696 2.219 23.683", "Si -5.772 3.331 24.470", "Si -5.771 3.331 26.828", "Si -3.840 4.443 27.602", "Si -3.836 4.443 29.956", "Si -1.916 5.542 30.774", "Si 0.001 4.443 18.181", "Si 0.002 4.443 20.538", "Si -9.623 5.554 21.323", "Si -9.622 5.554 23.680", "Si -7.696 6.661 24.465", "Si -7.695 6.658 26.821", "Si -5.774 1.105 27.602", "Si -5.779 1.100 29.955", "Si -3.865 2.221 30.729", "Si -5.723 5.563 33.114", "Si -3.809 0.041 33.926", "Si -3.752 0.102 36.298", "Si -1.905 5.570 33.146", "Si -11.536 0.029 33.949", "Si -0.270 6.629 36.321", "Si -9.557 1.092 36.722", "Si -3.871 2.226 33.078", "Si -1.921 3.293 33.814", "Si -2.035 2.797 36.078", "Si -0.111 4.288 36.748", "Ni -4.299 2.377 37.747", "Ni -4.572 5.535 40.180", "Ni -4.883 6.060 42.744", "Ni -4.939 2.685 40.264", "Si -5.640 4.165 38.643", "Si -2.778 2.322 39.476", "Si -3.789 4.122 41.840", "Si -6.638 5.790 41.185", "Ni -4.554 2.147 42.814", "Ni -7.732 4.339 37.552", "Ni -7.701 0.414 38.001", "Ni -7.431 3.785 40.186", "Ni -7.772 4.379 42.744", "Ni -7.734 1.077 40.351", "Si -8.592 2.424 38.637", "Si -5.672 0.736 39.204", "Si -6.658 2.459 41.898", "Si -9.557 4.107 41.176", "Ni -7.460 0.475 42.821", "Si -11.497 2.229 33.114", "Si -9.583 3.375 33.926", "Si -9.526 3.436 36.298", "Si -7.679 2.236 33.146", "Si -5.762 3.363 33.949", "Si -6.045 3.295 36.321", "Si -3.783 4.426 36.722", "Si -9.645 5.560 33.078", "Si -7.696 6.626 33.814", "Si -7.810 6.131 36.078", "Si -5.885 0.954 36.748", "Ni -10.074 5.711 37.747", "Ni -10.347 2.201 40.180", "Ni -10.658 2.727 42.744", "Ni -10.714 6.019 40.264", "Si -11.414 0.832 38.643", "Si -8.553 5.656 39.475", "Si -9.564 0.789 41.840", "Si -0.864 2.457 41.185", "Ni -10.329 5.480 42.814", "Ni -1.957 1.005 37.552", "Ni -1.926 3.748 38.001", "Ni -1.656 0.451 40.186", "Ni -1.997 1.046 42.744", "Ni -1.960 4.411 40.351", "Si -2.818 5.757 38.637", "Si -11.446 4.070 39.204", "Si -0.883 5.793 41.898", "Si -3.782 0.774 41.176", "Ni -1.685 3.809 42.821", "Ni -7.444 3.816 45.297", "Ni -7.772 4.391 47.810", "Ni -7.776 1.056 45.346", "Si -8.560 2.419 43.704", "Si -5.678 0.750 44.392", "Si -6.656 2.450 46.931", "Si -9.545 4.122 46.233", "Ni -7.448 0.480 47.877", "Ni -7.434 3.799 50.319", "Ni -7.769 4.382 52.898", "Ni -7.778 1.063 50.393", "Si -8.561 2.415 48.752", "Si -5.670 0.744 49.481", "Si -6.653 2.451 52.013", "Si -9.540 4.118 51.316", "Ni -7.439 0.478 52.964", "Ni -4.559 5.482 45.276", "Ni -4.886 6.061 47.808", "Ni -4.886 2.722 45.352", "Si -5.673 4.082 43.699", "Si -2.786 2.410 44.392", "Si -3.771 4.124 46.928", "Si -6.659 5.791 46.233", "Ni -4.556 2.151 47.876", "Ni -4.547 5.467 50.323", "Ni -4.881 6.049 52.898", "Ni -4.890 2.730 50.392", "Si -5.669 4.084 48.750", "Si -2.783 2.410 49.483", "Si -3.766 4.118 52.013", "Si -6.653 5.785 51.316", "Ni -4.552 2.145 52.964", "Ni -10.333 2.148 45.276", "Ni -10.661 2.727 47.808", "Ni -10.661 6.056 45.352", "Si -11.448 0.748 43.699", "Si -8.561 5.744 44.392", "Si -9.546 0.790 46.928", "Si -0.884 2.457 46.233", "Ni -10.331 5.485 47.876", "Ni -10.322 2.133 50.323", "Ni -10.656 2.715 52.898", "Ni -10.665 6.064 50.392", "Si -11.443 0.750 48.750", "Si -8.557 5.744 49.483", "Si -9.540 0.784 52.013", "Si -0.879 2.451 51.316", "Ni -10.326 5.479 52.964", "Ni -1.670 0.482 45.297", "Ni -1.997 1.058 47.810", "Ni -2.001 4.390 45.346", "Si -2.786 5.753 43.704", "Si -11.452 4.084 44.392", "Si -0.882 5.784 46.931", "Si -3.770 0.788 46.233", "Ni -1.674 3.814 47.878", "Ni -1.659 0.465 50.319", "Ni -1.994 1.048 52.898", "Ni -2.004 4.397 50.393", "Si -2.786 5.749 48.752", "Si -11.445 4.078 49.481", "Si -0.879 5.785 52.013", "Si -3.766 0.784 51.316", "Ni -1.665 3.812 52.964"], "doped": ["Si -1.926 3.336 8.123", "Si -0.001 4.447 8.883", "Si -0.037 4.419 11.235", "Si -9.665 5.527 12.020", "Si -9.693 5.504 14.375", "Si -7.773 -0.056 15.159", "Si -7.802 -0.078 17.514", "Si -3.851 0.001 8.123", "Si -1.926 1.113 8.882", "Si -1.962 1.085 11.235", "Si -0.041 2.193 12.020", "Si -0.069 2.170 14.375", "Si -9.697 3.278 15.159", "Si -9.726 3.256 17.514", "Si -9.625 3.336 8.123", "Si -7.700 4.447 8.883", "Si -7.736 4.419 11.235", "Si -5.815 5.527 12.020", "Si -5.844 5.504 14.375", "Si -3.923 -0.056 15.159", "Si -3.953 -0.079 17.515", "Si -0.001 0.001 8.123", "Si -9.625 1.113 8.882", "Si -9.661 1.085 11.235", "Si -7.740 2.193 12.020", "Si -7.769 2.170 14.375", "Si -5.848 3.278 15.159", "Si -5.877 3.255 17.515", "Si -5.775 3.336 8.123", "Si -3.851 4.446 8.883", "Si -3.887 4.419 11.235", "Si -1.966 5.527 12.020", "Si -1.994 5.504 14.375", "Si -0.073 -0.056 15.159", "Si -0.102 -0.078 17.514", "Si -7.700 0.001 8.123", "Si -5.776 1.113 8.882", "Si -5.811 1.085 11.235", "Si -3.891 2.192 12.020", "Si -3.919 2.170 14.375", "Si -1.998 3.278 15.159", "Si -2.027 3.255 17.514", "H -1.925 3.336 6.628", "H -3.851 0.001 6.628", "H -9.625 3.336 6.628", "H -0.001 0.001 6.628", "H -5.775 3.336 6.628", "H -7.700 0.001 6.628", "Si -5.881 1.029 18.299", "Si -5.911 1.007 20.655", "Si -3.990 2.112 21.440", "Si -4.019 2.087 23.796", "Si -2.099 3.194 24.577", "Si -2.128 3.167 26.932", "Si -0.224 4.289 27.722", "Si -0.268 4.273 30.080", "Si -9.887 5.393 30.790", "Si -7.805 4.364 18.300", "Si -7.834 4.342 20.656", "Si -5.912 5.449 21.439", "Si -5.939 5.428 23.795", "Si -4.016 -0.139 24.588", "Si -4.040 -0.166 26.947", "Si -2.125 0.948 27.745", "Si -2.148 0.926 30.113", "Si -11.763 2.053 30.872", "Si -2.032 1.028 18.298", "Si -2.061 1.005 20.654", "Si -0.141 2.114 21.436", "Si -0.171 2.090 23.790", "Si -9.803 3.205 24.572", "Si -9.838 3.188 26.925", "Si -7.910 4.282 27.704", "Si -7.948 4.255 30.054", "Si -6.012 5.355 30.795", "Si -3.956 4.362 18.300", "Si -3.985 4.339 20.655", "Si -2.064 5.447 21.439", "Si -2.092 5.422 23.795", "Si -0.175 -0.133 24.580", "Si -0.203 -0.154 26.937", "Si -9.826 0.964 27.698", "Si -9.850 0.952 30.045", "Si -7.919 2.029 30.849", "Si -9.730 1.030 18.298", "Si -9.759 1.009 20.653", "Si -7.839 2.116 21.441", "Si -7.868 2.096 23.798", "Si -5.943 3.202 24.579", "Si -5.970 3.180 26.935", "Si -4.043 4.273 27.737", "Si -4.069 4.235 30.102", "Si -2.182 5.380 30.940", "Si -0.107 4.363 18.298", "Si -0.136 4.340 20.653", "Si -9.765 5.450 21.436", "Si -9.795 5.430 23.790", "Si -7.871 6.534 24.573", "Si -7.899 6.512 26.925", "Si -5.975 0.950 27.700", "Si -6.003 0.919 30.046", "Si -4.098 1.995 30.892", "Si -6.042 5.315 33.125", "Si -4.215 -0.297 34.135", "N -4.550 -0.525 35.871", "Si -2.205 5.383 33.337", "Si -11.789 -0.144 34.055", "Si -0.388 6.610 36.424", "Si -9.564 1.110 36.826", "Si -4.122 1.941 33.263", "Si -2.183 3.094 33.936", "Si -2.425 2.704 36.196", "Si -0.206 4.255 36.791", "Ni -4.191 2.435 37.676", "Ni -4.516 5.533 40.278", "Ni -4.836 6.089 42.776", "Ni -4.908 2.706 40.224", "Si -5.625 4.216 38.583", "Si -2.736 2.435 39.503", "Si -3.746 4.138 41.878", "Si -6.581 5.780 41.192", "Ni -4.516 2.172 42.808", "Ni -7.758 4.235 37.589", "Ni -7.479 0.398 37.875", "Ni -7.393 3.801 40.173", "Ni -7.734 4.398 42.732", "Ni -7.597 1.065 40.294", "Si -8.539 2.349 38.659", "Si -5.485 0.699 39.180", "Si -6.612 2.477 41.887", "Si -9.504 4.164 41.166", "Ni -7.406 0.491 42.803", "Si -11.742 2.055 33.233", "Si -9.800 3.218 33.964", "Si -9.621 3.440 36.299", "Si -7.918 2.029 33.210", "Si -6.003 3.137 34.018", "Si -6.143 2.982 36.372", "Si -4.000 4.791 36.917", "Si -9.923 5.391 33.122", "Si -7.972 6.423 33.869", "Si -8.141 5.942 36.134", "Si -5.456 0.718 36.791", "Ni -10.047 5.641 37.665", "Ni -10.293 2.244 40.231", "Ni -10.604 2.770 42.753", "Ni -10.619 6.073 40.252", "Si -11.275 0.907 38.660", "Si -8.474 5.700 39.404", "Si -9.484 0.822 41.832", "Si -0.809 2.566 41.194", "Ni -10.279 5.521 42.810", "Ni -1.812 1.172 37.765", "Ni -2.054 3.916 37.960", "Ni -1.546 0.576 40.241", "Ni -1.942 1.107 42.744", "Ni -1.954 4.506 40.344", "Si -2.812 5.983 38.726", "Si -11.461 4.126 39.218", "Si -0.824 5.851 41.894", "Si -3.717 0.795 41.189", "Ni -1.636 3.874 42.830", "Ni -7.414 3.828 45.300", "Ni -7.750 4.405 47.816", "Ni -7.742 1.075 45.351", "Si -8.508 2.433 43.699", "Si -5.642 0.776 44.400", "Si -6.632 2.463 46.939", "Si -9.512 4.149 46.239", "Ni -7.429 0.492 47.885", "Ni -7.424 3.805 50.319", "Ni -7.768 4.382 52.898", "Ni -7.769 1.070 50.394", "Si -8.545 2.425 48.756", "Si -5.657 0.754 49.483", "Si -6.653 2.451 52.013", "Si -9.540 4.118 51.316", "Ni -7.439 0.478 52.964", "Ni -4.528 5.505 45.283", "Ni -4.863 6.078 47.807", "Ni -4.859 2.745 45.362", "Si -5.640 4.103 43.708", "Si -2.754 2.454 44.394", "Si -3.744 4.141 46.930", "Si -6.637 5.806 46.237", "Ni -4.534 2.168 47.883", "Ni -4.536 5.475 50.321", "Ni -4.881 6.049 52.898", "Ni -4.878 2.739 50.393", "Si -5.650 4.098 48.754", "Si -2.768 2.423 49.484", "Si -3.766 4.118 52.013", "Si -6.653 5.785 51.316", "Ni -4.552 2.145 52.964", "Ni -10.292 2.175 45.274", "Ni -10.639 2.746 47.809", "Ni -10.616 6.087 45.353", "Si -11.396 0.786 43.704", "Si -8.516 5.763 44.388", "Si -9.520 0.812 46.933", "Si -0.851 2.486 46.235", "Ni -10.307 5.502 47.881", "Ni -10.316 2.139 50.326", "Ni -10.656 2.715 52.898", "Ni -10.658 6.072 50.394", "Si -11.427 0.764 48.751", "Si -8.546 5.752 49.489", "Si -9.540 0.784 52.013", "Si -0.879 2.451 51.316", "Ni -10.326 5.479 52.964", "Ni -1.629 0.516 45.293", "Ni -1.975 1.079 47.811", "Ni -1.962 4.425 45.353", "Si -2.739 5.804 43.718", "Si -11.406 4.118 44.400", "Si -0.851 5.810 46.930", "Si -3.738 0.815 46.235", "Ni -1.650 3.835 47.880", "Ni -1.652 0.473 50.320", "Ni -1.994 1.048 52.898", "Ni -1.994 4.407 50.391", "Si -2.766 5.766 48.749", "Si -11.432 4.088 49.483", "Si -0.879 5.785 52.013", "Si -3.766 0.784 51.316", "Ni -1.665 3.812 52.964"]}, "notes_on_the_results": {"warnings": ["At the interface r²SCAN puts N 0.17 eV lower as an interstitial, so the main values aren't those of its lowest site.", "Inside Si, r²SCAN puts N 0.27 eV lower as an interstitial, so the main value from there isn't counted from its lowest site.", "Inside NiSi, r²SCAN puts N 1.93 eV lower in place of Ni, so the main value from there isn't counted from its lowest site."]}, "run_times": ["r²SCAN relaxation in our DFT code, 44 runs (226 to 227 atoms): 286 to 774 s each on 16 vCPUs (AMD EPYC).", "search of the dopant's sites with the learned potential PET-MAD (226 atoms): 932 s on 16 vCPUs (Intel Xeon).", "r²SCAN single point in our DFT code, 30 runs (2 to 227 atoms): 3 to 788 s each on 16 vCPUs (AMD EPYC).", "run in our DFT code that needed a larger machine, 4 runs (226 to 227 atoms): 460 to 1,202 s each on 16 vCPUs (AMD EPYC).", "r²SCAN single point in our DFT code, 4 runs (226 to 227 atoms): 351 to 827 s each on 32 vCPUs (AMD EPYC).", "r²SCAN relaxation in our DFT code, 5 runs (226 to 227 atoms): 382 to 1,006 s each on 32 vCPUs (AMD EPYC).", "run in our DFT code that needed a larger machine, 5 runs (226 to 227 atoms): 726 to 1,421 s each on 60 vCPUs (Intel Xeon).", "r²SCAN single point in our DFT code, 5 runs (226 to 227 atoms): 541 to 872 s each on 60 vCPUs (AMD EPYC, Intel Xeon).", "HSE06 single point in our DFT code, 11 runs (2 to 227 atoms): 7 to 401 s each on 16 vCPUs (AMD EPYC).", "run in our DFT code that needed a larger machine, 2 runs (226 atoms): 689 to 838 s each on 32 vCPUs (AMD EPYC).", "HSE06 single point in our DFT code, with no result: 1,390 s on 60 vCPUs (Intel Xeon).", "HSE06 single point in our DFT code (226 atoms): 1,346 s on 60 vCPUs (Intel Xeon).", "r²SCAN band edges of a bulk crystal in our DFT code, 2 runs (2 atoms): 5 s each on 16 vCPUs (AMD EPYC).", "HSE06 single point in our DFT code (226 atoms): 446 s on 32 vCPUs (AMD EPYC).", "HSE06 band edges of a bulk crystal in our DFT code (2 atoms): 7 s on 16 vCPUs (AMD EPYC)."]}